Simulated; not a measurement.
{"series": "The open step along [1-100] on Ru(0001)", "what_changes": "the terraces' width", "about": "These values are gathered from the members' own records, and the series may have further members that aren't given here. A pair of members is compared in the methods that have both. The methods disagree on it if two put it in opposite orders, each by more than any stated margin, and it's otherwise too close to tell if one is within that margin. Signs are counted likewise. A percentage is null where the mean size is within the margin. Agreement between methods doesn't show that they're right.", "quantities": [{"quantity": "the step's energy, in meV/Å", "methods_and_checks": ["Single points in VASP on PBEsol's structures, each stretched to the method's own bulk lattice, at 0 K and with no reconstruction. The slabs are about 18 Å thick, with 0.3 eV of smearing. The method missed our check against 13 measured step energies: r²SCAN+rVV10 was within 20% on Cu, Ag, Pt and Pb, but far off on TiN(111) and Nb(110). Its dipoles were 28% and 76% under two measured ones."], "members": [{"member": "4.0 Å, on (11-26)", "note": "In r²SCAN+rVV10, spin lowers the thinner slab by 5 meV for each period of step, so that method's values, which are without spin, aren't of its lowest state. The other methods weren't tried with spin.", "r²SCAN+rVV10": 270.4, "PBEsol": 272.0, "RPBE": 222.7, "LDA": 283.7}, {"member": "5.4 Å, on (11-28)", "note": "In r²SCAN+rVV10, spin lowers the thinner slab by 6 meV for each period of step, so that method's values, which are without spin, aren't of its lowest state. The other methods weren't tried with spin.", "r²SCAN+rVV10": 265.3, "PBEsol": 267.6, "RPBE": 218.4, "LDA": 278.8}, {"member": "7.4 Å, on (1 1 -2 11)", "r²SCAN+rVV10": 261.2, "PBEsol": 263.6, "RPBE": 214.4, "LDA": 275.6}, {"member": "9.4 Å, on (1 1 -2 14)", "r²SCAN+rVV10": 259.5, "PBEsol": 262.3, "RPBE": 213.8, "LDA": 274.0}], "agreement": {"margin": 3.0, "all methods": {"on_each_member's_sign": {"agree": 4, "disagree": 0}, "on_each_pair's_order": {"agree": 5, "disagree": 0, "too_close_to_tell": 1}}, "PBEsol against r²SCAN+rVV10": {"on_each_member's_sign": {"agree": 4, "disagree": 0}, "on_each_pair's_order": {"agree": 5, "disagree": 0, "too_close_to_tell": 1}, "mean_difference": 2.28, "mean_absolute_difference_as_percent_of_the_mean_size": 0.9, "mean_absolute_difference_in_changes_between_members_as_percent_of_their_mean_size": 10.1}, "RPBE against r²SCAN+rVV10": {"on_each_member's_sign": {"agree": 4, "disagree": 0}, "on_each_pair's_order": {"agree": 5, "disagree": 0, "too_close_to_tell": 1}, "mean_difference": -46.8, "mean_absolute_difference_as_percent_of_the_mean_size": 17.7, "mean_absolute_difference_in_changes_between_members_as_percent_of_their_mean_size": 16.6}, "LDA against r²SCAN+rVV10": {"on_each_member's_sign": {"agree": 4, "disagree": 0}, "on_each_pair's_order": {"agree": 5, "disagree": 0, "too_close_to_tell": 1}, "mean_difference": 13.9, "mean_absolute_difference_as_percent_of_the_mean_size": 5.3, "mean_absolute_difference_in_changes_between_members_as_percent_of_their_mean_size": 12.2}}}, {"quantity": "the step's dipole, in debye for each period", "methods_and_checks": ["Single points in VASP on PBEsol's structures, each stretched to the method's own bulk lattice, at 0 K and with no reconstruction. The slabs are about 18 Å thick, with 0.3 eV of smearing. The method missed our check against 13 measured step energies: r²SCAN+rVV10 was within 20% on Cu, Ag, Pt and Pb, but far off on TiN(111) and Nb(110). Its dipoles were 28% and 76% under two measured ones."], "members": [{"member": "4.0 Å, on (11-26)", "note": "In r²SCAN+rVV10, spin lowers the thinner slab by 5 meV for each period of step, so that method's values, which are without spin, aren't of its lowest state. The other methods weren't tried with spin.", "r²SCAN+rVV10": 0.364, "PBEsol": 0.36, "RPBE": 0.341, "LDA": 0.351}, {"member": "5.4 Å, on (11-28)", "note": "In r²SCAN+rVV10, spin lowers the thinner slab by 6 meV for each period of step, so that method's values, which are without spin, aren't of its lowest state. The other methods weren't tried with spin.", "r²SCAN+rVV10": 0.399, "PBEsol": 0.392, "RPBE": 0.369, "LDA": 0.381}, {"member": "7.4 Å, on (1 1 -2 11)", "r²SCAN+rVV10": 0.416, "PBEsol": 0.406, "RPBE": 0.381, "LDA": 0.396}, {"member": "9.4 Å, on (1 1 -2 14)", "r²SCAN+rVV10": 0.404, "PBEsol": 0.394, "RPBE": 0.368, "LDA": 0.384}], "agreement": {"margin": 0.02, "all methods": {"on_each_member's_sign": {"agree": 4, "disagree": 0}, "on_each_pair's_order": {"agree": 3, "disagree": 0, "too_close_to_tell": 3}}, "PBEsol against r²SCAN+rVV10": {"on_each_member's_sign": {"agree": 4, "disagree": 0}, "on_each_pair's_order": {"agree": 3, "disagree": 0, "too_close_to_tell": 3}, "mean_difference": -0.00775, "mean_absolute_difference_as_percent_of_the_mean_size": 2.0, "mean_absolute_difference_in_changes_between_members_as_percent_of_their_mean_size": 13.0}, "RPBE against r²SCAN+rVV10": {"on_each_member's_sign": {"agree": 4, "disagree": 0}, "on_each_pair's_order": {"agree": 3, "disagree": 0, "too_close_to_tell": 3}, "mean_difference": -0.031, "mean_absolute_difference_as_percent_of_the_mean_size": 7.8, "mean_absolute_difference_in_changes_between_members_as_percent_of_their_mean_size": 27.3}, "LDA against r²SCAN+rVV10": {"on_each_member's_sign": {"agree": 4, "disagree": 0}, "on_each_pair's_order": {"agree": 3, "disagree": 0, "too_close_to_tell": 3}, "mean_difference": -0.0178, "mean_absolute_difference_as_percent_of_the_mean_size": 4.5, "mean_absolute_difference_in_changes_between_members_as_percent_of_their_mean_size": 14.3}}}]}